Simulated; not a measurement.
{"film": "amorphous In–Ga–Zn oxide (In:Ga:Zn = 2:1:1)", "defect": "one added H", "method": "Plane-wave PAW DFT in VASP 6.6.1, with the potentials In_d, Ga_d_GW, Zn, O and H, at 450 eV, in a periodic amorphous cell of about 72 metal atoms, made self-consistent at the one k-point (¼, ¼, ¼). Each run begins with a rough one in PBEsol, which in a charged cell gives a BRMIX warning, as it starts from neutral atoms. Every run is a single point at a structure that r²SCAN relaxed in our DFT code, in a cell that a learned potential had quenched. A defect's structure is a minimum from a search about one site. It needn't be the lowest there, nor its charge the stable one. The cell has one defect for about 100 O, and a uniform background cancels any charge. Its O are matched to the perfect film's by the least movement, which also names any vacant site, and a distance from the defect is from the nearest of that site and its H. The O K edge is the absorption of X-rays by one O's 1s electron, in the dipole approximation, as the mean of three polarisations. The cell is made self-consistent, without spin, with a whole 1s electron or half of one taken from that O and from the cell, in the meta-GGA r²SCAN or LAK. With that density held, the empty levels are found at four special k-points. A line's energy is its level, plus the cost in total energy of the whole hole in the same functional, plus one constant for each method, which puts crystalline ZnO's highest peak at 537.6 eV, the median of seven published spectra, which span 1.1 eV. Lines are Gaussians, 1 eV wide at half height, and there are no vibrations or excitations of a second electron. Everything is for 528 to 548 eV. The edge is where the cross-section first reaches 0.25 Mb, the mean energy is weighted by it, and a peak is a maximum that stands out by 3% of the highest. An initial-state shift is the depth of r²SCAN's 1s level with no hole, less the mean in the perfect cell. For that, the levels of the half of the atoms that lie furthest from the defect are aligned with the perfect cell's. The O is the hydroxyl's, or at a vacancy the one within 4 Å whose level the vacancy changes most, up or down. It's compared with the O at the same site of the perfect film. A film's spectrum would be the mean over all its O. The initial-state shifts aren't corrected for the charged defect's periodic images or background. In, Ga and Zn count as bonded to O within 2.65, 2.35 and 2.5 Å, and to H within 2.45, 2.2 and 2.25, and H to O within 1.3.", "film's_making": "The film is modelled by 8 cubic, periodic and stoichiometric cells of 171 atoms, with no surface and no hydrogen of their own. A learned potential cooled each from a melt, at 10 K/ps from 1,900 to 700 K, at no pressure. r²SCAN relaxed the cells to zero pressure, though a cube keeps a shear stress of about 1 GPa, and aged them: it put a vacancy (neutral, and +2) or a proton at each O, or a hydride beside each metal atom, relaxed, undid that and relaxed again, and kept any form that was over 0.04 eV lower with no O–O or metal–metal bond. A wider search can still find lower ones. A sputtered or ALD film isn't made so, and its structure may differ.", "known_errors": "At three sites in r²SCAN with a whole hole, a 3×3×3 mesh in place of the four k-points changed the cross-section by 1% on average, and moved the edge and peaks by at most 0.1 eV, though a faint peak can come or go. No larger cell was tried, and no second code has repeated a spectrum.", "lab_check": "Six measured peaks of crystalline β-Ga₂O₃, In₂O₃ and Mg(OH)₂ were compared with our nearest ones. On the scale that we had fixed beforehand, from the highest peaks of ZnO and MgO, r²SCAN's with a whole hole were 1.0 eV off on average, or 30% of the peaks' spacing, which misses our bar of 15%. That matched different peaks of MgO, so after seeing the spectra we set the scale here on ZnO alone. On it the miss is 0.5 eV (15%) with a whole hole in either functional, which is no fresh test. Half a hole does as well on the oxides, but gives no separate first peak in the hydroxide. The heights weren't checked, and we found no measured spectrum of a film like these or of a defect.", "series": "O K edges: added H atoms in amorphous In–Ga–Zn oxide (In:Ga:Zn = 2:1:1)", "cell": {"name": "cell 2, site 84", "atoms_with_no_defect": "In36 Ga18 Zn18 O99", "side_Å": 13.01, "film's_density_g/cm³": 6.1}, "charge": "+1", "hydrogen_is": "a hydroxyl", "atoms_within_4_Å_of_the_defect_or_described_below,_by_their_numbers_in_this_cell,_xyz_in_Å": "H 171: 0.00 0.00 0.00; O 93: 0.68 -0.33 0.65; O 162: -1.05 0.71 -1.10; Zn 54: -0.13 0.35 2.38; In 0: 2.54 0.33 -0.23; Zn 55: 1.13 -2.32 0.21; O 84: 1.52 -0.36 -2.08; O 117: -0.99 1.89 1.65; Ga 39: -1.95 1.88 0.09; O 72: -0.61 -2.57 -0.90; In 7: -2.03 -1.05 -1.69; In 2: 0.67 1.58 -2.34; O 138: -1.09 -1.42 2.53; O 141: 1.94 2.33 -0.83; O 97: 2.93 -1.36 1.38; Zn 70: -2.79 -1.67 1.38; In 21: 0.53 -2.46 -2.70; O 153: 2.18 -2.88 -1.40; O 110: -3.69 1.29 0.06; O 103: -3.30 -2.10 -0.46", "about_this_form": ["The film doesn't go back once this defect is undone, so its changes include a lasting rearrangement."], "O": "atom 93", "is": "a hydroxyl's O", "neighbours_(and_how_many_O_each_metal_has)": "Zn at 2.02 Å (4 O), Zn at 2.09 Å (5 O), In at 2.17 Å (6 O); H at 0.996 Å", "from_the_defect_Å": 1.0, "in_the_perfect_film": "Ga at 1.85 Å (4 O), Zn at 1.87 Å (3 O), Zn at 2.00 Å (5 O)", "moved_from_there_Å": 1.14, "initial-state_shift_in_r²SCAN_eV": 0.54, "of_which_the_change_from_the_perfect_film_eV": 0.58, "absorption_in_the_perfect_film": {"cross-section_in_Mb_at_every_0.5_eV_from_528_eV": {"r²SCAN, whole hole": "0.00 0.00 0.00 0.00 0.01 0.04 0.09 0.19 0.32 0.44 0.62 0.83 0.88 0.82 0.87 0.86 0.79 0.73 0.68 0.66 0.71 0.76 0.73 0.62 0.50 0.46 0.50 0.57 0.60 0.54 0.44 0.39 0.38 0.36 0.33 0.32 0.31 0.28 0.28 0.30 0.33", "r²SCAN, half a hole": "0.00 0.00 0.00 0.00 0.02 0.07 0.14 0.23 0.30 0.40 0.57 0.75 0.76 0.74 0.87 0.97 0.91 0.82 0.76 0.76 0.92 1.01 0.94 0.79 0.61 0.56 0.64 0.76 0.75 0.64 0.56 0.54 0.48 0.42 0.40 0.38 0.33 0.32 0.33 0.35 0.37", "LAK, whole hole": "0.00 0.00 0.00 0.00 0.01 0.06 0.12 0.23 0.39 0.52 0.66 0.79 0.78 0.76 0.83 0.83 0.76 0.71 0.67 0.66 0.71 0.74 0.68 0.56 0.47 0.45 0.49 0.55 0.56 0.51 0.43 0.38 0.38 0.35 0.33 0.33 0.30 0.27 0.27 0.30 0.33"}, "peaks_in_eV_(and_Mb)": {"r²SCAN, whole hole": "533.8 (0.89), 535.2 (0.88), 538.5 (0.77), 541.9 (0.61)", "r²SCAN, half a hole": "533.7 (0.78), 535.5 (0.97), 538.5 (1.01), 541.7 (0.78)", "LAK, whole hole": "533.7 (0.80), 535.2 (0.85), 538.4 (0.75), 541.9 (0.57)"}, "edge_eV": {"r²SCAN, whole hole": 531.74, "r²SCAN, half a hole": 531.66, "LAK, whole hole": 531.58}, "mean_energy_eV": {"r²SCAN, whole hole": 538.54, "r²SCAN, half a hole": 538.87, "LAK, whole hole": 538.46}}, "absorption_with_the_defect": {"cross-section_in_Mb_at_every_0.5_eV_from_528_eV": {"r²SCAN, whole hole": "0.00 0.00 0.00 0.00 0.00 0.00 0.00 0.00 0.02 0.06 0.14 0.25 0.45 0.66 0.81 0.88 0.82 0.74 0.76 0.87 0.99 1.23 1.40 1.21 0.94 0.71 0.59 0.61 0.63 0.58 0.51 0.49 0.47 0.43 0.41 0.40 0.38 0.38 0.39 0.38 0.37", "r²SCAN, half a hole": "0.00 0.00 0.00 0.00 0.00 0.00 0.01 0.02 0.05 0.09 0.15 0.26 0.43 0.58 0.74 0.86 0.85 0.73 0.57 0.51 0.56 0.74 1.09 1.43 1.39 1.09 0.96 1.01 1.02 0.90 0.79 0.68 0.60 0.57 0.55 0.48 0.46 0.46 0.45 0.45 0.46", "LAK, whole hole": "0.00 0.00 0.00 0.00 0.00 0.00 0.00 0.00 0.02 0.06 0.14 0.25 0.44 0.66 0.80 0.86 0.82 0.75 0.77 0.90 1.01 1.19 1.35 1.17 0.92 0.71 0.57 0.57 0.60 0.56 0.49 0.47 0.47 0.43 0.41 0.41 0.38 0.37 0.38 0.38 0.36"}, "peaks_in_eV_(and_Mb)": {"r²SCAN, whole hole": "535.5 (0.88), 539.0 (1.40), 541.9 (0.63)", "r²SCAN, half a hole": "535.7 (0.87), 539.7 (1.47), 541.8 (1.03)", "LAK, whole hole": "535.5 (0.86), 539.0 (1.35)"}, "edge_eV": {"r²SCAN, whole hole": 533.49, "r²SCAN, half a hole": 533.46, "LAK, whole hole": 533.52}, "mean_energy_eV": {"r²SCAN, whole hole": 539.69, "r²SCAN, half a hole": 540.29, "LAK, whole hole": 539.68}}, "change_from_the_perfect_film_eV": {"edge": {"r²SCAN, whole hole": 1.76, "r²SCAN, half a hole": 1.8, "LAK, whole hole": 1.94}, "mean energy": {"r²SCAN, whole hole": 1.15, "r²SCAN, half a hole": 1.42, "LAK, whole hole": 1.22}}, "run_times": ["r²SCAN ground state, with core levels and field gradients, in VASP, 2 runs (171 to 172 atoms): 487 to 875 s each on 16 vCPUs (AMD EPYC).", "r²SCAN single point with a core hole, and its absorption at that density, in VASP, 2 runs (171 to 172 atoms): 1,961 to 2,648 s each on 16 vCPUs (Intel Xeon).", "r²SCAN single point with half a core hole, and its absorption at that density, in VASP, 2 runs (171 to 172 atoms): 2,264 to 2,957 s each on 16 vCPUs (AMD EPYC).", "LAK single point with a core hole, and its absorption at that density, in VASP, 2 runs (171 to 172 atoms): 1,685 to 1,911 s each on 16 vCPUs (Intel Xeon).", "LAK ground state, with core levels and field gradients, in VASP, 2 runs (171 to 172 atoms): 765 to 1,030 s each on 16 vCPUs (AMD EPYC)."]}